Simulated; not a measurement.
{"formula": "Hf2Fe2Co5", "space_group": "Fmmm", "property": "electric field gradients and quadrupole couplings", "method": {"name": "r²SCAN", "program": "dft", "known_error": "In our tests on 74 crystals, none a known magnet or with a U, 83 quadrupole couplings lay typically 10% from the measured ones, but small ones can be far off, and in four salts with nearly degenerate d orbitals Fe's Mössbauer splittings were mostly 1.6 to 3 times too large."}, "notes": ["The gradients are for atoms at rest. Vzz is the tensor's principal value of largest size. A coupling is the size of eQVzz/h, for the isotope's tabulated quadrupole moment Q (Stone, IAEA, INDC(NDS)-0833, 2021). A site's number counts its element's sites in the structure's order.", "Spin–orbit coupling is left out, which can move the gradients at and beside Hf. In our tests it moved some heavy elements' by next to nothing, and Bi's in Bi₂Se₃ by over half.", "The gradients are those of the magnetic state, whose order, uneven filling of the orbitals or slight distortion can give a site a gradient or an asymmetry that the structure's symmetry forbids. Where it makes a site's atoms differ, the largest is given. An NQR line leaves out the hyperfine field of that order, which would split it.", "The remaining notes are on the crystal's structure and ground state.", "r²SCAN puts the magnetic metals Cr, Fe and Co too low in energy beside many of their compounds, so one that has been made can seem unstable, most of all where that element is among its competing phases.", "r²SCAN can give a metal moments that are too large, or that the real one lacks, and can choose the wrong order."], "caution": "Some of these results are doubtful; see the notes after them.", "structure": {"cell": {"a": 4.612, "b": 8.494, "c": 12.046}, "sites": [["Hf", "8i", 0, 0, 0.3627], ["Fe", "8e", 0.25, 0.25, 0], ["Co", "4a", 0, 0, 0], ["Co", "16m", 0, 0.168, 0.173]], "relaxed_in": "r²SCAN", "starting_structure": "a calculated one, made by putting other elements into a structure from the Materials Project or the Crystallography Open Database and relaxing it with the learned potential PET-OMat"}, "values": {"sites": {"Hf": {"Vzz_1e21_V_per_m2": 10.3, "asymmetry": 0.03, "isotope": "177Hf", "quadrupole_coupling_size_MHz": 839, "highest_NQR_line_MHz": 180}, "Fe": {"Vzz_1e21_V_per_m2": -4.56, "asymmetry": 0.93}, "Co1": {"Vzz_1e21_V_per_m2": -6.49, "asymmetry": 0.01, "Vzz_axis": "along b", "isotope": "59Co", "quadrupole_coupling_size_MHz": 65.9, "highest_NQR_line_MHz": 14.1}, "Co2": {"Vzz_1e21_V_per_m2": 1.27, "asymmetry": 0.97, "Vzz_axis": "along a", "isotope": "59Co", "quadrupole_coupling_size_MHz": 12.9, "highest_NQR_line_MHz": 2.49}}}, "ground_state": {"method": "r²SCAN", "program": "dft", "energy_above_hull_meV_per_atom": 93, "magnetic_order": "ferromagnetic"}, "notes_on_the_results": {"notes": ["By Löwdin's projections, Co1's d orbitals hold 7.79 electrons, and dxy + dx²−y² − (dxz + dyz)/2 − dz² is −0.10, with z along the axis of Vzz; Co2's d orbitals hold 7.76 electrons, and dxy + dx²−y² − (dxz + dyz)/2 − dz² is 0.00, with z along the axis of Vzz. These counts move charge from anions to cations, so they compare only between sites with like neighbours, and to about 0.03 electron. A positive imbalance makes Vzz more positive, but uneven p orbitals, which aren't counted, often outweigh it.", "At Hf and Fe, a coarser mesh of k-points may change the gradient by up to a quarter, or by 0.04 × 10²¹ V/m² where it is small.", "Where the asymmetry is near 1, Vzz's sign and axis say little.", "The remaining notes are on the crystal's structure and ground state.", "The crystal's relaxation began in space group C2/m with 9 atoms in the primitive cell, and ended within 0.03 Å of the higher symmetry of space group Fmmm."]}, "run_times": {"this_property": ["r²SCAN single point with electric field gradients, 2 runs (9 atoms, spin-polarised): 82 s (1,620 k-points) and 3.2 min (3,600 k-points) on 16 vCPUs (AMD EPYC).", "r²SCAN single point (9 atoms, 768 k-points, spin-polarised): 56 s on 16 vCPUs (AMD EPYC).", "Together these used 87 vCPU-minutes."]}}